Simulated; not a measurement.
{"material": "amorphous Fe₇₀Si₂₀P₅Zr₅", "nominal_atomic_percent": {"Fe": 70.0, "P": 5.0, "Si": 20.0, "Zr": 5.0}, "how_its_cells_were_made": "The learned potential PET-OMat-S 1.0 cooled 4 melts of about 100 atoms (starting temperature 1700 to 1800 K) at 18 to 20 K/ps, with its pressure corrected to DFT's, to 45% of their starting temperature, and then to 300 K in a few ps. VASP, in r²SCAN at one k-point, with collinear spin from a ferromagnetic start, then relaxed each glass's atoms and volume at 0 K. So fast a quench leaves more disorder than a real glass has, and the composition may really crystallise or unmix.", "cell": "Number 4 of 4. One cell's values scatter about the glass's.", "atoms_in_the_cell": {"Fe": 71, "P": 6, "Si": 20, "Zr": 5}, "structure": {"method": "A learned potential's quench, relaxed in r²SCAN by VASP.", "cubic_cell_side_angstrom": 10.802, "positions_angstrom": {"Fe": [[6.77, 0.94, 0.82], [6.21, 4.34, 4.63], [4.71, 7.39, 0.56], [4.99, 2.41, 4.06], [8.76, 0.91, 9.68], [6.03, 6.68, 2.63], [3.0, 2.7, 2.25], [0.89, 1.86, 8.83], [3.71, 10.51, 6.33], [7.45, 3.3, 2.54], [9.83, 8.42, 4.11], [3.57, 9.34, 1.66], [5.48, 8.76, 6.34], [4.56, 4.18, 6.54], [4.47, 2.48, 10.53], [1.12, 6.14, 7.81], [1.4, 0.44, 6.85], [4.38, 0.74, 1.69], [8.6, 3.32, 8.56], [0.79, 10.05, 9.15], [2.37, 5.94, 3.66], [3.94, 0.17, 4.04], [6.51, 1.45, 9.19], [8.42, 5.94, 2.56], [7.92, 1.34, 7.11], [5.75, 2.12, 6.56], [3.8, 1.92, 8.23], [0.75, 1.94, 1.88], [9.11, 1.5, 1.49], [7.62, 1.98, 4.6], [0.09, 6.03, 3.06], [6.66, 4.9, 7.37], [4.76, 10.67, 10.2], [7.74, 9.83, 7.63], [9.12, 4.28, 4.35], [6.12, 4.92, 0.91], [6.4, 0.05, 5.44], [9.44, 9.08, 9.61], [1.38, 4.48, 1.58], [1.22, 7.26, 5.25], [2.94, 3.84, 4.65], [3.38, 8.68, 4.6], [5.43, 5.8, 9.48], [9.82, 3.84, 2.02], [2.98, 8.92, 10.2], [10.39, 3.17, 10.53], [8.73, 9.93, 0.98], [3.31, 4.37, 8.82], [5.76, 8.92, 3.88], [7.42, 7.47, 8.05], [9.59, 10.8, 5.38], [1.34, 5.12, 10.03], [2.01, 3.4, 7.01], [10.11, 8.02, 1.66], [0.85, 7.66, 9.79], [1.02, 9.5, 0.82], [2.46, 0.7, 0.05], [8.41, 4.91, 0.33], [6.1, 9.49, 1.46], [0.6, 4.93, 5.71], [3.66, 4.83, 0.64], [9.79, 1.92, 3.67], [10.63, 10.49, 2.95], [2.04, 6.96, 1.14], [9.19, 5.31, 7.02], [1.41, 8.43, 3.02], [5.2, 8.37, 9.0], [8.24, 10.54, 3.3], [9.78, 6.35, 9.2], [4.52, 6.45, 4.79], [1.49, 1.28, 4.48]], "P": [[9.84, 6.38, 5.06], [7.9, 9.17, 5.4], [7.83, 3.56, 6.18], [5.41, 2.75, 1.73], [3.85, 7.42, 2.72], [7.74, 5.47, 9.12]], "Si": [[4.49, 4.71, 3.0], [10.47, 5.88, 0.68], [7.07, 9.92, 9.95], [0.74, 3.61, 3.72], [7.85, 8.27, 2.68], [10.73, 0.64, 0.05], [2.15, 0.15, 2.46], [5.49, 10.69, 7.81], [7.81, 2.82, 10.79], [2.94, 10.65, 8.63], [3.14, 6.63, 9.67], [2.78, 5.67, 6.26], [2.14, 3.0, 10.68], [5.11, 6.62, 7.19], [6.16, 0.56, 3.13], [1.06, 9.66, 5.14], [0.06, 4.14, 8.3], [5.58, 3.48, 8.7], [3.42, 1.94, 5.85], [9.96, 0.17, 7.77]], "Zr": [[2.64, 8.3, 7.36], [10.09, 8.26, 7.06], [10.29, 2.51, 6.21], [7.31, 6.73, 5.23], [7.52, 7.38, 0.11]]}}, "density": {"method": "The volume that VASP's r²SCAN gave after the learned potential's quench.", "known_error": "Against 31 measured amorphous metals it was 3% high on average, and its root-mean-square error in a change was 9%.", "g_per_cm3": 6.81}}